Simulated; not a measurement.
{"material": "amorphous SiO₂/largely crystalline HfO₂ with an oxide layer of Mg, at 10.9×10¹⁴ cations/cm²", "family": "thinner and thicker dipole layers between amorphous silica and largely crystalline hafnia", "design": {"dopant": "Mg", "codopant": null, "share": 50, "cations": 12}, "added_cations_1e14_per_cm2": {"Mg": 10.88}, "method": "Learned potentials made this structure. NEP89 quenched the two films, and PET-MAD relaxed them, and then, with every mass set to 25 u, melted the middle of the stack at 5000 K, held it at 3200 K for 4.5 ps, cooled it to 1400 K in 9 ps and then to 100 K, and relaxed it. r²SCAN at 500 eV (PAW, Γ point, dipole correction) then relaxed it for up to 12 steps, towards 0.12 eV/Å. Atoms tagged 0 stayed where the potentials put them, and those tagged 2 moved as one body. The undoped stacks' and crystalline oxides' values were calculated beforehand in the DFT code, with the same PAW files. A threshold shift is the vacuum step of a blank, which is the same stack with a layer of HfO₂, less this stack's. The blank's layer has as many cations as this one. What HSE06 adds to the blank is taken from a blank with eight. No cell was tested for whether bonds still join the silica to the hafnia.", "check_against_measurements": "At this dose the method failed its check. With La, Al and Y, mean shifts from the blank were 0.37 V off, where predicting no shift gives 0.29, though the three came out in the measured order. From the stack with no layer, which wasn't the check's zero, they were 0.20 V off. The measured values were interpolated or scaled from other doses, and the other elements and quantities are unchecked at this one. Measured with Mg alone, in other stacks: −0.2 V (Ritzenthaler et al., ICICDT 2015) and −0.5 V (Sato et al., VLSI Symposium 2008), both at unknown doses.", "limits": "There is no silicon channel, gate metal or fixed charge, and the layer was put at the interface by hand. The potentials have no explicit long-range electrostatics. PET-MAD's energies favour large dipoles more than r²SCAN's do, so it probably exaggerates differences between layers. The slab's free faces can set its gap. The melt's height is fixed by an assumed volume for each oxide, which the added thickness mostly repeats.", "note": "This is one small glass. Its step scatters from glass to glass by 0.6 to 1.2 V, depending on the layer, so only the mean of many is a prediction. A state's shares are as the DFT code divides it among the atoms, and another division would give other shares.", "zero_of_the_shifts": "The blank only adds HfO₂ to HfO₂, which should shift nothing, yet its vacuum step lies 0.41 ± 0.05 V from that of the stack with no layer, for an unknown cause. So the zero of these shifts is unsure by about that much, and those from the blank were mostly more negative than the measured ones.", "threshold_shift_of_all_cells_V": {"mean": -0.498, "standard_error": 0.091, "cells": 128, "mean_from_the_stack_with_no_layer": -0.088}, "r2SCAN": {"vacuum_step_hafnia_less_silica_eV": -1.096, "slab_gap_eV": 4.159, "highest_filled_state_shares": {"Si": 0.0, "O": 0.95, "Hf": 0.04, "Mg": 0.0}, "lowest_empty_state_shares": {"Si": 0.22, "O": 0.61, "Hf": 0.06, "Mg": 0.12}, "threshold_shift_V": -0.407, "largest_force_left_eV_per_angstrom": 0.06, "dopants": {"Mg": {"effective_coordination_number": 4.08, "oxygen_bond_angstrom": 1.998, "share_of_its_oxygens_on_Si": 0.49, "share_of_its_oxygens_on_Hf": 0.73}}, "Si_O_Si_bridges": 39, "oxygens_on_one_Si": 18, "O_O_bonds": 0}, "structure_from_the_learned_potentials": {"cell_angstrom": [10.5, 10.5, 29.0], "elements": "Si O O Si O O Si O O O O O O O O O O O Si Si O Si O O O O Si Si O O Si O O Si Si O Si O Si Si O O O O Si Si O O O O O O O Si Si O O O Si Si Si O O Si O O O Si O O O Si O O O O Hf O O O O Hf O O O O Hf O O O O O O Hf O Hf O O Hf O O O O Hf Hf Hf Hf Hf O Hf Hf Hf Hf O Hf Hf Hf O Hf O O O O Hf O Hf O O O O O O O O O O Hf O O Hf O Hf O O Mg O O Mg O Mg O Mg O O Mg O O Mg O Mg O Mg Mg Mg Mg O O Mg", "tags": "001001101000110110010000100110111011001001111000011011011100100101110101111211211112112222121222212212221121211121221122111221112212122211222112111111111111111111111111", "positions_angstrom": [[9.808, 4.388, 6.142], [6.827, 3.411, 7.936], [1.028, 7.66, 11.353], [0.954, 9.727, 6.589], [6.502, 7.398, 5.594], [5.225, 6.537, 9.773], [2.994, 4.484, 9.347], [2.878, 5.903, 8.498], [8.383, 7.865, 9.849], [0.759, 0.532, 5.604], [5.803, 4.938, 6.145], [9.678, 7.114, 7.597], [4.155, 4.909, 13.709], [4.194, 1.506, 11.729], [9.866, 4.404, 7.757], [3.198, 8.152, 9.797], [7.784, 5.628, 11.048], [4.779, 7.23, 7.431], [6.358, 0.833, 6.577], [9.591, 1.743, 10.917], [8.28, 4.0, 5.748], [10.03, 7.358, 6.034], [0.396, 3.266, 5.649], [7.738, 0.859, 7.476], [5.959, 4.131, 10.567], [0.888, 8.255, 5.908], [6.811, 3.658, 6.339], [9.607, 9.873, 12.955], [2.757, 9.642, 11.978], [4.859, 0.7, 7.294], [0.139, 3.932, 9.094], [3.189, 7.143, 12.519], [6.341, 4.086, 16.154], [3.263, 0.778, 7.728], [5.762, 3.271, 9.184], [3.034, 4.47, 10.931], [3.914, 7.117, 8.774], [10.159, 9.804, 7.611], [7.846, 3.465, 16.273], [6.037, 6.415, 6.789], [4.265, 3.652, 8.755], [9.799, 5.741, 12.602], [5.877, 1.757, 9.689], [1.665, 3.84, 8.708], [4.466, 6.422, 13.281], [0.844, 1.93, 6.454], [7.196, 6.24, 7.947], [6.655, 10.052, 5.596], [10.175, 5.834, 5.468], [8.925, 3.082, 11.835], [0.155, 8.888, 13.675], [2.39, 1.992, 7.017], [0.065, 2.545, 9.981], [4.741, 0.768, 10.364], [7.415, 8.677, 5.991], [10.151, 0.817, 12.126], [10.067, 4.977, 10.196], [3.425, 0.768, 9.339], [9.21, 0.554, 8.123], [8.287, 7.394, 8.366], [9.113, 4.788, 11.509], [6.299, 2.237, 5.733], [8.869, 8.301, 5.346], [2.553, 8.187, 11.332], [10.222, 1.77, 7.654], [8.687, 9.059, 11.956], [5.569, 9.933, 10.639], [6.136, 5.73, 10.846], [7.6, 8.695, 7.633], [8.886, 0.665, 9.797], [2.43, 9.941, 7.257], [4.984, 8.672, 15.457], [6.215, 0.245, 20.022], [6.229, 7.933, 19.146], [6.12, 5.512, 20.053], [6.241, 9.032, 23.642], [6.132, 4.266, 18.377], [1.143, 0.561, 17.946], [2.743, 9.035, 23.644], [9.863, 5.572, 19.98], [9.562, 2.742, 19.8], [7.851, 0.034, 15.881], [1.401, 5.876, 17.741], [4.487, 6.63, 21.64], [2.698, 5.504, 19.995], [2.656, 3.861, 16.212], [4.486, 2.632, 23.216], [9.739, 6.594, 23.601], [0.989, 9.354, 21.831], [2.739, 3.78, 23.654], [7.702, 0.348, 17.857], [6.237, 1.339, 23.587], [1.263, 8.629, 17.175], [2.74, 10.469, 22.111], [0.982, 1.384, 21.631], [6.241, 10.47, 22.114], [4.485, 1.379, 21.631], [7.849, 5.542, 18.205], [9.741, 10.474, 22.117], [9.741, 9.037, 23.649], [9.709, 7.951, 19.115], [4.49, 9.352, 21.825], [7.99, 1.383, 21.635], [4.491, 7.886, 23.221], [0.807, 1.778, 19.523], [7.941, 1.538, 19.527], [0.987, 2.632, 23.221], [2.745, 4.183, 18.305], [6.234, 3.781, 23.644], [0.943, 6.839, 19.465], [8.007, 6.9, 19.549], [0.676, 4.548, 15.938], [7.992, 7.886, 23.222], [0.497, 3.021, 14.667], [6.238, 5.22, 22.12], [2.738, 5.221, 22.127], [4.509, 6.851, 19.563], [2.655, 2.714, 19.7], [0.99, 7.888, 23.226], [9.737, 1.341, 23.592], [4.48, 3.053, 18.007], [2.782, 0.18, 19.994], [0.766, 3.444, 17.953], [9.739, 5.224, 22.127], [7.993, 6.632, 21.639], [2.713, 9.734, 18.152], [9.726, 0.233, 19.906], [8.02, 2.141, 15.354], [7.99, 4.106, 21.834], [7.994, 9.355, 21.829], [6.25, 2.778, 19.774], [2.74, 6.593, 23.597], [6.395, 9.09, 16.212], [2.735, 1.339, 23.582], [0.989, 4.107, 21.839], [6.243, 6.59, 23.592], [3.487, 0.365, 13.393], [1.28, 6.223, 15.032], [4.485, 4.103, 21.829], [7.988, 2.634, 23.221], [9.737, 3.783, 23.653], [4.488, 1.588, 19.526], [4.462, 0.242, 17.982], [0.985, 6.635, 21.643], [2.304, 7.136, 16.47], [5.737, 6.355, 12.279], [4.843, 9.868, 14.37], [0.891, 6.879, 13.248], [8.721, 0.242, 13.998], [9.602, 7.425, 11.253], [4.439, 5.61, 18.002], [9.447, 4.231, 18.541], [9.148, 4.433, 16.151], [2.811, 8.014, 19.31], [7.398, 9.457, 10.54], [4.914, 7.268, 14.611], [2.031, 0.277, 14.78], [3.809, 3.415, 12.366], [9.471, 9.69, 16.32], [6.123, 9.692, 18.297], [3.712, 2.304, 14.127], [10.076, 9.66, 18.18], [9.43, 2.163, 13.894], [2.122, 2.134, 15.285], [4.48, 3.807, 15.307], [3.812, 8.488, 16.582], [7.861, 3.006, 17.857], [0.701, 9.526, 15.473]]}, "structure_after_r2SCAN": {"cell_angstrom": [10.5, 10.5, 29.0], "elements": "Si O O Si O O Si O O O O O O O O O O O Si Si O Si O O O O Si Si O O Si O O Si Si O Si O Si Si O O O O Si Si O O O O O O O Si Si O O O Si Si Si O O Si O O O Si O O O Si O O O O Hf O O O O Hf O O O O Hf O O O O O O Hf O Hf O O Hf O O O O Hf Hf Hf Hf Hf O Hf Hf Hf Hf O Hf Hf Hf O Hf O O O O Hf O Hf O O O O O O O O O O Hf O O Hf O Hf O O Mg O O Mg O Mg O Mg O O Mg O O Mg O Mg O Mg Mg Mg Mg O O Mg", "tags": "001001101000110110010000100110111011001001111000011011011100100101110101111211211112112222121222212212221121211121221122111221112212122211222112111111111111111111111111", "positions_angstrom": [[9.808, 4.388, 6.142], [6.827, 3.411, 7.936], [0.955, 7.756, 11.284], [0.954, 9.727, 6.589], [6.502, 7.398, 5.594], [5.192, 6.558, 9.779], [2.978, 4.482, 9.312], [2.878, 5.903, 8.498], [8.343, 7.902, 9.834], [0.759, 0.532, 5.604], [5.803, 4.938, 6.145], [9.678, 7.114, 7.597], [3.973, 5.05, 13.629], [4.132, 1.592, 11.715], [9.866, 4.404, 7.757], [3.158, 8.199, 9.716], [7.747, 5.657, 10.939], [4.779, 7.23, 7.431], [6.358, 0.833, 6.577], [9.543, 1.809, 10.873], [8.28, 4.0, 5.748], [10.03, 7.358, 6.034], [0.396, 3.266, 5.649], [7.738, 0.859, 7.476], [5.921, 4.139, 10.573], [0.888, 8.255, 5.908], [6.811, 3.658, 6.339], [9.388, 10.021, 12.89], [2.594, 9.776, 11.843], [4.859, 0.7, 7.294], [0.156, 3.948, 9.084], [3.186, 7.296, 12.388], [5.971, 4.318, 15.977], [3.263, 0.778, 7.728], [5.758, 3.272, 9.19], [2.962, 4.509, 10.89], [3.914, 7.117, 8.774], [10.159, 9.804, 7.611], [7.473, 3.701, 16.09], [6.037, 6.415, 6.789], [4.265, 3.652, 8.755], [9.71, 5.862, 12.534], [5.86, 1.758, 9.7], [1.666, 3.83, 8.653], [4.392, 6.534, 13.203], [0.844, 1.93, 6.454], [7.196, 6.24, 7.947], [6.655, 10.052, 5.596], [10.175, 5.834, 5.468], [8.853, 3.168, 11.741], [-0.093, 9.0, 13.602], [2.39, 1.992, 7.017], [0.08, 2.573, 9.98], [4.677, 0.813, 10.376], [7.415, 8.677, 5.991], [10.062, 0.888, 12.092], [10.095, 5.013, 10.169], [3.386, 0.822, 9.333], [9.21, 0.554, 8.123], [8.287, 7.394, 8.366], [9.086, 4.874, 11.433], [6.299, 2.237, 5.733], [8.869, 8.301, 5.346], [2.481, 8.293, 11.231], [10.222, 1.77, 7.654], [8.492, 9.184, 11.896], [5.443, 9.943, 10.626], [6.102, 5.739, 10.837], [7.6, 8.695, 7.633], [8.862, 0.721, 9.768], [2.43, 9.941, 7.257], [4.714, 8.818, 15.348], [5.799, 0.542, 19.822], [5.814, 8.223, 18.981], [5.703, 5.793, 19.85], [5.813, 9.334, 23.445], [5.734, 4.55, 18.183], [0.766, 0.818, 17.745], [2.315, 9.337, 23.447], [9.441, 5.86, 19.782], [9.159, 3.037, 19.628], [7.505, 0.251, 15.72], [0.967, 6.096, 17.591], [4.06, 6.931, 21.442], [2.285, 5.783, 19.81], [2.269, 4.06, 16.069], [4.058, 2.934, 23.019], [9.311, 6.895, 23.404], [0.562, 9.656, 21.634], [2.311, 4.082, 23.456], [7.316, 0.651, 17.662], [5.809, 1.641, 23.39], [0.903, 8.81, 17.075], [2.312, 10.771, 21.913], [0.554, 1.686, 21.434], [5.814, 10.772, 21.917], [4.057, 1.681, 21.433], [7.436, 5.833, 17.997], [9.313, 10.776, 21.92], [9.313, 9.339, 23.451], [9.284, 8.237, 18.945], [4.062, 9.654, 21.628], [7.562, 1.685, 21.437], [4.063, 8.188, 23.023], [0.397, 2.06, 19.319], [7.54, 1.841, 19.334], [0.559, 2.934, 23.024], [2.337, 4.442, 18.155], [5.806, 4.082, 23.446], [0.523, 7.127, 19.27], [7.59, 7.178, 19.35], [0.32, 4.753, 15.771], [7.564, 8.188, 23.024], [0.163, 3.194, 14.538], [5.81, 5.522, 21.922], [2.31, 5.523, 21.929], [4.102, 7.133, 19.371], [2.251, 2.981, 19.527], [0.562, 8.19, 23.028], [9.31, 1.643, 23.394], [4.084, 3.323, 17.812], [2.376, 0.454, 19.794], [0.36, 3.679, 17.778], [9.312, 5.525, 21.93], [7.565, 6.934, 21.441], [2.333, 10.0, 17.98], [9.32, 0.528, 19.705], [7.653, 2.357, 15.193], [7.562, 4.408, 21.636], [7.566, 9.656, 21.631], [5.846, 3.074, 19.581], [2.312, 6.895, 23.4], [6.093, 9.286, 16.112], [2.308, 1.64, 23.384], [0.561, 4.409, 21.642], [5.815, 6.892, 23.394], [3.204, 0.51, 13.307], [1.06, 6.409, 14.931], [4.057, 4.405, 21.631], [7.56, 2.936, 23.023], [9.309, 4.085, 23.456], [4.094, 1.865, 19.327], [4.069, 0.514, 17.778], [0.558, 6.936, 21.446], [2.006, 7.322, 16.395], [5.72, 6.357, 12.276], [4.553, 10.005, 14.252], [0.779, 7.038, 13.166], [8.448, 0.428, 13.854], [9.513, 7.582, 11.279], [4.008, 5.889, 17.802], [9.048, 4.515, 18.35], [8.776, 4.663, 15.949], [2.42, 8.289, 19.152], [7.256, 9.473, 10.45], [4.792, 7.411, 14.525], [1.731, 0.42, 14.68], [3.702, 3.508, 12.337], [9.127, 9.935, 16.175], [5.748, 9.98, 18.119], [3.399, 2.452, 14.051], [9.684, 9.937, 18.034], [9.109, 2.343, 13.784], [1.77, 2.294, 15.169], [4.11, 3.976, 15.252], [3.498, 8.667, 16.426], [7.479, 3.29, 17.684], [0.376, 9.696, 15.38]]}, "run_times": ["melt and quench of 2 cells with the learned potential PET-MAD, 64 runs (168 atoms): 2,048 to 5,435 s each on 4 vCPUs (AMD EPYC, Intel Xeon).", "r²SCAN relaxation, 128 runs (168 atoms): 111 to 1,016 s each on 16 vCPUs (AMD EPYC, Intel Xeon).", "HSE06 single point, 4 runs (168 atoms): 385 to 671 s each on 16 vCPUs (AMD EPYC, Intel Xeon)."]}